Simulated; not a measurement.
{"formula": "Sr2CoPdO6", "space_group": "P-1", "property": "electric field gradients and quadrupole couplings", "method": {"name": "r²SCAN+U (U = 2.3 eV on Co)", "program": "dft", "known_error": "In our tests on 74 crystals, none a known magnet or with a U, 83 quadrupole couplings lay typically 10% from the measured ones, but small ones can be far off, and in four salts with nearly degenerate d orbitals Fe's Mössbauer splittings were mostly 1.6 to 3 times too large."}, "notes": ["The gradients are for atoms at rest. Vzz is the tensor's principal value of largest size. A coupling is the size of eQVzz/h, for the isotope's tabulated quadrupole moment Q (Stone, IAEA, INDC(NDS)-0833, 2021). A site's number counts its element's sites in the structure's order.", "The remaining notes are on the crystal's structure and ground state.", "r²SCAN+U can choose the wrong magnetic order, or give one to a crystal that really has none."], "caution": "Some of these results are doubtful; see the notes after them.", "values": {"sites": {"Sr": {"Vzz_1e21_V_per_m2": -2.94, "asymmetry": 0.43, "isotope": "87Sr", "quadrupole_coupling_size_MHz": 21.7, "highest_NQR_line_MHz": 3.56}, "Co": {"Vzz_1e21_V_per_m2": 14.1, "asymmetry": 0.13, "Vzz_axis": "towards a neighbouring O", "isotope": "59Co", "quadrupole_coupling_size_MHz": 143, "highest_NQR_line_MHz": 30.7}, "Pd": {"Vzz_1e21_V_per_m2": null}, "O1": {"Vzz_1e21_V_per_m2": 13.8, "asymmetry": 0.19, "isotope": "17O", "quadrupole_coupling_size_MHz": 8.52, "highest_NQR_line_MHz": 2.54}, "O2": {"Vzz_1e21_V_per_m2": 14.3, "asymmetry": 0.05, "isotope": "17O", "quadrupole_coupling_size_MHz": 8.84, "highest_NQR_line_MHz": 2.65}, "O3": {"Vzz_1e21_V_per_m2": 13.6, "asymmetry": 0.1, "isotope": "17O", "quadrupole_coupling_size_MHz": 8.44, "highest_NQR_line_MHz": 2.53}}}, "structure": {"cell": {"a": 5.457, "b": 5.6, "c": 5.49, "alpha": 59.4, "beta": 61.52, "gamma": 60.46}, "sites": [["Sr", "2i", 0.2528, 0.2464, 0.2492], ["Co", "1a", 0, 0, 0], ["Pd", "1h", 0.5, 0.5, 0.5], ["O", "2i", 0.1952, 0.3068, 0.7404], ["O", "2i", 0.2758, 0.7743, 0.7208], ["O", "2i", 0.2769, 0.7913, 0.2072]], "relaxed_in": "r²SCAN+U (U = 2.3 eV on Co)", "starting_structure": "a calculated one from the Alexandria database"}, "ground_state": {"method": "r²SCAN+U", "program": "dft", "energy_above_hull_meV_per_atom": 71, "magnetic_order": "antiferromagnetic"}, "notes_on_the_results": {"notes": ["In 10²¹ V/m², Vzz comes out as +2.91 (asymmetry 0.66) at Pd. That isn't given as a value, since it's what is left of large parts that cancel, on which our codes have disagreed.", "By Löwdin's projections, Co's d orbitals hold 6.90 electrons, and dxy + dx²−y² − (dxz + dyz)/2 − dz² is +0.64, with z along the axis of Vzz. These counts move charge from anions to cations, so they compare only between sites with like neighbours, and to about 0.03 electron. A positive imbalance makes Vzz more positive, but uneven p orbitals, which aren't counted, often outweigh it.", "At Sr, O1, O2 and O3, a coarser mesh of k-points may change the gradient by up to a quarter, or by 0.04 × 10²¹ V/m² where it is small.", "The gradients are those of the magnetic state, whose order, uneven filling of the orbitals or slight distortion can give a site a gradient or an asymmetry that the structure's symmetry forbids. Where it makes a site's atoms differ, the largest is given. Vzz runs from −2.94 to −2.51 at Sr and from +13.1 to +13.8 at O1. An NQR line leaves out the hyperfine field of that order, which would split it.", "The remaining notes are on the crystal's structure and ground state.", "The electrons with a U may settle in several states, and this is the lowest that a search found in this cell.", "The crystal comes out as a metal with its U, which suits insulators: a U favours moments, and an order of charges or orbitals that would open a gap can be missed."]}, "run_times": {"this_property": ["r²SCAN+U single point with electric field gradients, 2 runs (20 atoms, spin-polarised): 3.6 min (405 k-points) and 7.0 min (864 k-points) on 16 vCPUs (AMD EPYC).", "r²SCAN+U single point (20 atoms, 405 k-points, spin-polarised): 3.9 min on 16 vCPUs (AMD EPYC).", "Together these used 3.9 vCPU-hours."]}}